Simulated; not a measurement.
{"formula": "La2Pd4CuZn3", "space_group": "P-4m2", "property": "electric field gradients and quadrupole couplings", "method": {"name": "r²SCAN", "program": "our DFT code", "known_error": "In our tests on 74 crystals, 83 quadrupole couplings of various elements lay typically 10% from the measured ones, and within 25% four times in five, though small ones can be far off."}, "notes": ["The gradients are for atoms at rest. Vzz is the tensor's principal value of largest size. A coupling is the size of eQVzz/h, for the isotope's tabulated quadrupole moment Q (Stone, IAEA, INDC(NDS)-0833, 2021). A site's number counts its element's sites in the structure's order."], "caution": "Some of these results are doubtful; see the notes after them.", "values": {"sites": {"La": {"Vzz_1e21_V_per_m2": 1.34, "asymmetry": 0.13, "isotope": "139La", "quadrupole_coupling_size_MHz": 6.67, "highest_NQR_line_MHz": 1.43}, "Pd1": {"Vzz_1e21_V_per_m2": 6.22, "asymmetry": 0.0, "isotope": "105Pd", "quadrupole_coupling_size_MHz": 99.2, "highest_NQR_line_MHz": 29.8}, "Pd2": {"Vzz_1e21_V_per_m2": 6.58, "asymmetry": 0.0, "isotope": "105Pd", "quadrupole_coupling_size_MHz": 105, "highest_NQR_line_MHz": 31.5}, "Pd3": {"Vzz_1e21_V_per_m2": -7.21, "asymmetry": 0.14, "isotope": "105Pd", "quadrupole_coupling_size_MHz": 115, "highest_NQR_line_MHz": 34.4}, "Cu": {"Vzz_1e21_V_per_m2": 0.38, "asymmetry": 0.0, "Vzz_axis": "along c", "isotope": "63Cu", "quadrupole_coupling_size_MHz": 2.02, "highest_NQR_line_MHz": 1.01}, "Zn1": {"Vzz_1e21_V_per_m2": -0.19, "asymmetry": 0.0, "isotope": "67Zn", "quadrupole_coupling_size_MHz": 0.551, "highest_NQR_line_MHz": 0.165}, "Zn2": {"Vzz_1e21_V_per_m2": -4.95, "asymmetry": 0.01, "isotope": "67Zn", "quadrupole_coupling_size_MHz": 14.6, "highest_NQR_line_MHz": 4.38}}}, "structure": {"cell": {"a": 4.22, "c": 10.661}, "sites": [["La", "2g", 0, 0.5, 0.2536], ["Pd", "1a", 0, 0, 0], ["Pd", "1b", 0.5, 0.5, 0], ["Pd", "2g", 0, 0.5, 0.6354], ["Cu", "1c", 0.5, 0.5, 0.5], ["Zn", "1d", 0, 0, 0.5], ["Zn", "2g", 0, 0.5, 0.8704]], "relaxed_in": "r²SCAN", "starting_structure": "a calculated one from the Alexandria database"}, "ground_state": {"method": "r²SCAN", "program": "our DFT code", "energy_above_hull_meV_per_atom": 45, "magnetic_order": "none"}, "notes_on_the_results": {"notes": ["By Löwdin's projections, Cu's d orbitals hold 9.78 electrons, and dxy + dx²−y² − (dxz + dyz)/2 − dz² is 0.00, with z along the axis of Vzz. These counts move charge from anions to cations, so they compare only between sites with like neighbours, and to about 0.03 electron. A positive imbalance makes Vzz more positive, but uneven p orbitals, which aren't counted, often outweigh it.", "The gradient at Pd1, Pd2 and Pd3 is what is left of large parts that cancel. In our repeats of gradients over 0.3 × 10²¹ V/m² that passed our other checks, our DFT code's and VASP's sizes differed by over a quarter at 3 of 36 sites of Pd and 12 of 55 of Pt.", "At La, Pd1, Pd2, Pd3, Zn1 and Zn2, a coarser mesh of k-points may change the gradient by up to a quarter, or by 0.04 × 10²¹ V/m² where it is small."]}, "run_times": {"this_property": ["Our DFT code, r²SCAN single point with electric field gradients (10 atoms, 2,000 k-points): 30 s on 16 vCPUs (AMD EPYC).", "Our DFT code, r²SCAN single point with electric field gradients (10 atoms, 968 k-points): 88 s on 4 vCPUs (Intel Xeon).", "Our DFT code, r²SCAN single point (10 atoms, 432 k-points): 53 s on 4 vCPUs (AMD EPYC).", "Together these used 17 vCPU-minutes."]}}